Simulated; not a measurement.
{"formula": "YTiGe", "space_group": "I4/mmm", "property": "a calculation that gave no result", "of": {"calculation": "magnetocrystalline anisotropy", "settings": {"functional": "r2SCAN", "self-consistent": false}}, "method": {"name": "magnetocrystalline anisotropy, for the crystal as relaxed in r²SCAN", "program": "dft"}, "notes": ["The remaining notes are on the crystal's structure and ground state.", "r²SCAN can give a metal moments that are too large, or that the real one lacks, and can choose the wrong order."], "structure": {"cell": {"a": 4.057, "c": 15.437}, "sites": [["Y", "4e", 0, 0, 0.1745], ["Ti", "4c", 0, 0.5, 0], ["Ge", "4e", 0, 0, 0.378]], "relaxed_in": "r²SCAN", "starting_structure": "a calculated one from the Materials Project"}, "ground_state": {"method": "r²SCAN", "program": "dft", "energy_above_hull_meV_per_atom": 0, "magnetic_order": "ferromagnetic"}, "notes_on_the_results": {"notes": ["The anisotropy is not settled, since the spins' response to spin–orbit coupling could not be solved."]}, "run_times": {"this_calculation": ["r²SCAN single point with force-theorem magnetic anisotropy, stopped by an error (6 atoms, 486 k-points, spin-polarised): 19 s on 16 vCPUs (AMD EPYC)."]}}